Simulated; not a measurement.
{"series": "Core levels after adsorption of AlMe2(OiPr) on hydroxylated crystalline oxides", "what_changes": "the oxide", "about": "These values are gathered from the members' own records, and the series may have further members that aren't given here. A pair of members is compared in the methods that have both. The methods disagree on it if two put it in opposite orders, each by more than any stated margin, and it's otherwise too close to tell if one is within that margin. Signs are counted likewise. A percentage is null where the mean size is within the margin. Agreement between methods doesn't show that they're right.", "quantities": [{"quantity": "Al 2p3/2 binding energy from the clean face's vacuum level, in eV", "methods_and_checks": ["Plane-wave PAW DFT in VASP 6.6.1, as the difference of total energies with and without a core hole, corrected on a surface for the hole's periodic images. Each functional takes the same structure, which r²SCAN+rVV10 in our DFT code relaxed, mostly from a learned potential's proposal. Each element's binding energies are tied to one measured line, so the functionals' agreement on their size shows little, and it's their changes between members that test them. The runs have a frozen core, and on our test molecules r²SCAN's 2p shifts of Al, Si, P and S were on average 6 to 7% larger than all-electron PySCF's, by up to 0.6 eV, and some metals' were off by as large a share or more. A small shift whose initial- and final-state parts nearly cancel can be off by a larger one. A member with unlike atoms of an element gives the sort that its note names. Unless the quantity names an element, that atom can be of another element from one member to the next, as the one that binds comes first. Outside metals each face has its own zero, its vacuum level, so a change of binding energy between faces includes that of their potentials, and spectra wouldn't show it as it stands. Members can differ in their site and coverage, and their own records have the known errors."], "members": [{"member": "hydroxylated α-Al₂O₃(0001), with 15.3 bridging OH per nm²", "note": "2p3/2 of Al in AlMe2(OiPr), bonded to O and 2 C, and to O of the surface; its sort is unchecked against measurements", "r²SCAN": 77.22, "HSE06": 77.14, "PBEsol": 77.13}, {"member": "α-cristobalite SiO₂(101) with 4.9 single silanols per nm²", "note": "2p3/2 of Al in AlMe2(OiPr), bonded to O and 2 C, and to O of the surface; its sort is unchecked against measurements", "r²SCAN": 78.89, "HSE06": 78.84, "PBEsol": 78.78}, {"member": "hydroxylated monoclinic ZrO₂(-111), with 4.5 bridging OH per nm²", "note": "2p3/2 of Al in AlMe2(OiPr), bonded to O and 2 C, and to O of the surface; its sort is unchecked against measurements", "r²SCAN": 77.85, "HSE06": 77.8, "PBEsol": 77.72}, {"member": "hydroxylated monoclinic HfO₂(-111), with 2.3 terminal OH and 2.3 bridging OH per nm²", "note": "2p3/2 of Al in AlMe2(OiPr), bonded to O and 2 C, and to 2 O of the surface; its sort is unchecked against measurements", "r²SCAN": 78.3, "HSE06": 78.25, "PBEsol": 78.13}], "agreement": {"margin": 0.1, "all methods": {"on_each_member's_sign": {"agree": 4, "disagree": 0}, "on_each_pair's_order": {"agree": 6, "disagree": 0}}, "HSE06 against r²SCAN": {"on_each_member's_sign": {"agree": 4, "disagree": 0}, "on_each_pair's_order": {"agree": 6, "disagree": 0}, "mean_difference": -0.0575, "mean_absolute_difference_as_percent_of_the_mean_size": 0.1, "mean_absolute_difference_in_changes_between_members_as_percent_of_their_mean_size": 1.6}, "PBEsol against r²SCAN": {"on_each_member's_sign": {"agree": 4, "disagree": 0}, "on_each_pair's_order": {"agree": 6, "disagree": 0}, "mean_difference": -0.125, "mean_absolute_difference_as_percent_of_the_mean_size": 0.2, "mean_absolute_difference_in_changes_between_members_as_percent_of_their_mean_size": 4.8}}}, {"quantity": "shift from free AlMe2(OiPr)'s Al bonded to O and 2 C, in eV", "methods_and_checks": ["Plane-wave PAW DFT in VASP 6.6.1, as the difference of total energies with and without a core hole, corrected on a surface for the hole's periodic images. Each functional takes the same structure, which r²SCAN+rVV10 in our DFT code relaxed, mostly from a learned potential's proposal. Each element's binding energies are tied to one measured line, so the functionals' agreement on their size shows little, and it's their changes between members that test them. The runs have a frozen core, and on our test molecules r²SCAN's 2p shifts of Al, Si, P and S were on average 6 to 7% larger than all-electron PySCF's, by up to 0.6 eV, and some metals' were off by as large a share or more. A small shift whose initial- and final-state parts nearly cancel can be off by a larger one. A member with unlike atoms of an element gives the sort that its note names. Unless the quantity names an element, that atom can be of another element from one member to the next, as the one that binds comes first. Outside metals each face has its own zero, its vacuum level, so a change of binding energy between faces includes that of their potentials, and spectra wouldn't show it as it stands. Members can differ in their site and coverage, and their own records have the known errors."], "members": [{"member": "hydroxylated α-Al₂O₃(0001), with 15.3 bridging OH per nm²", "note": "2p3/2 of Al in AlMe2(OiPr), bonded to O and 2 C, and to O of the surface; counted from free AlMe2(OiPr)'s Al bonded to O and 2 C; its sort is unchecked against measurements", "r²SCAN": -2.22, "HSE06": -2.29, "PBEsol": -2.24}, {"member": "α-cristobalite SiO₂(101) with 4.9 single silanols per nm²", "note": "2p3/2 of Al in AlMe2(OiPr), bonded to O and 2 C, and to O of the surface; counted from free AlMe2(OiPr)'s Al bonded to O and 2 C; its sort is unchecked against measurements", "r²SCAN": -0.55, "HSE06": -0.59, "PBEsol": -0.59}, {"member": "hydroxylated monoclinic ZrO₂(-111), with 4.5 bridging OH per nm²", "note": "2p3/2 of Al in AlMe2(OiPr), bonded to O and 2 C, and to O of the surface; counted from free AlMe2(OiPr)'s Al bonded to O and 2 C; its sort is unchecked against measurements", "r²SCAN": -1.59, "HSE06": -1.63, "PBEsol": -1.65}, {"member": "hydroxylated monoclinic HfO₂(-111), with 2.3 terminal OH and 2.3 bridging OH per nm²", "note": "2p3/2 of Al in AlMe2(OiPr), bonded to O and 2 C, and to 2 O of the surface; counted from free AlMe2(OiPr)'s Al bonded to O and 2 C; its sort is unchecked against measurements", "r²SCAN": -1.14, "HSE06": -1.18, "PBEsol": -1.25}], "agreement": {"margin": 0.1, "all methods": {"on_each_member's_sign": {"agree": 4, "disagree": 0}, "on_each_pair's_order": {"agree": 6, "disagree": 0}}, "HSE06 against r²SCAN": {"on_each_member's_sign": {"agree": 4, "disagree": 0}, "on_each_pair's_order": {"agree": 6, "disagree": 0}, "mean_difference": -0.0475, "mean_absolute_difference_as_percent_of_the_mean_size": 3.5, "mean_absolute_difference_in_changes_between_members_as_percent_of_their_mean_size": 1.6}, "PBEsol against r²SCAN": {"on_each_member's_sign": {"agree": 4, "disagree": 0}, "on_each_pair's_order": {"agree": 6, "disagree": 0}, "mean_difference": -0.0575, "mean_absolute_difference_as_percent_of_the_mean_size": 4.2, "mean_absolute_difference_in_changes_between_members_as_percent_of_their_mean_size": 5.3}}}, {"quantity": "O 1s binding energy from the clean face's vacuum level, in eV", "methods_and_checks": ["Plane-wave PAW DFT in VASP 6.6.1, as the difference of total energies with and without a core hole, corrected on a surface for the hole's periodic images. Each functional takes the same structure, which r²SCAN+rVV10 in our DFT code relaxed, mostly from a learned potential's proposal. Each element's binding energies are tied to one measured line, so the functionals' agreement on their size shows little, and it's their changes between members that test them. The runs have a frozen core, and on our test molecules r²SCAN's 2p shifts of Al, Si, P and S were on average 6 to 7% larger than all-electron PySCF's, by up to 0.6 eV, and some metals' were off by as large a share or more. A small shift whose initial- and final-state parts nearly cancel can be off by a larger one. A member with unlike atoms of an element gives the sort that its note names. Unless the quantity names an element, that atom can be of another element from one member to the next, as the one that binds comes first. Outside metals each face has its own zero, its vacuum level, so a change of binding energy between faces includes that of their potentials, and spectra wouldn't show it as it stands. Members can differ in their site and coverage, and their own records have the known errors."], "members": [{"member": "hydroxylated α-Al₂O₃(0001), with 15.3 bridging OH per nm²", "note": "1s of O in AlMe2(OiPr), bonded to C and Al; its sort is unchecked against measurements", "r²SCAN": 535.26, "HSE06": 535.17, "PBEsol": 535.41}, {"member": "α-cristobalite SiO₂(101) with 4.9 single silanols per nm²", "note": "1s of O in AlMe2(OiPr), bonded to C and Al; its sort is unchecked against measurements", "r²SCAN": 536.86, "HSE06": 536.81, "PBEsol": 536.98}, {"member": "hydroxylated monoclinic ZrO₂(-111), with 4.5 bridging OH per nm²", "note": "1s of O in AlMe2(OiPr), bonded to C and Al, and to Zr of the surface; its sort is unchecked against measurements", "r²SCAN": 536.17, "HSE06": 536.16, "PBEsol": 536.27}, {"member": "hydroxylated monoclinic HfO₂(-111), with 2.3 terminal OH and 2.3 bridging OH per nm²", "note": "1s of O in AlMe2(OiPr), bonded to C and Al, and to Hf of the surface; its sort is unchecked against measurements", "r²SCAN": 536.35, "HSE06": 536.33, "PBEsol": 536.45}], "agreement": {"margin": 0.1, "all methods": {"on_each_member's_sign": {"agree": 4, "disagree": 0}, "on_each_pair's_order": {"agree": 6, "disagree": 0}}, "HSE06 against r²SCAN": {"on_each_member's_sign": {"agree": 4, "disagree": 0}, "on_each_pair's_order": {"agree": 6, "disagree": 0}, "mean_difference": -0.0425, "mean_absolute_difference_as_percent_of_the_mean_size": 0.0, "mean_absolute_difference_in_changes_between_members_as_percent_of_their_mean_size": 5.4}, "PBEsol against r²SCAN": {"on_each_member's_sign": {"agree": 4, "disagree": 0}, "on_each_pair's_order": {"agree": 6, "disagree": 0}, "mean_difference": 0.118, "mean_absolute_difference_as_percent_of_the_mean_size": 0.0, "mean_absolute_difference_in_changes_between_members_as_percent_of_their_mean_size": 3.4}}}, {"quantity": "shift from free AlMe2(OiPr)'s O bonded to C and Al, in eV", "methods_and_checks": ["Plane-wave PAW DFT in VASP 6.6.1, as the difference of total energies with and without a core hole, corrected on a surface for the hole's periodic images. Each functional takes the same structure, which r²SCAN+rVV10 in our DFT code relaxed, mostly from a learned potential's proposal. Each element's binding energies are tied to one measured line, so the functionals' agreement on their size shows little, and it's their changes between members that test them. The runs have a frozen core, and on our test molecules r²SCAN's 2p shifts of Al, Si, P and S were on average 6 to 7% larger than all-electron PySCF's, by up to 0.6 eV, and some metals' were off by as large a share or more. A small shift whose initial- and final-state parts nearly cancel can be off by a larger one. A member with unlike atoms of an element gives the sort that its note names. Unless the quantity names an element, that atom can be of another element from one member to the next, as the one that binds comes first. Outside metals each face has its own zero, its vacuum level, so a change of binding energy between faces includes that of their potentials, and spectra wouldn't show it as it stands. Members can differ in their site and coverage, and their own records have the known errors."], "members": [{"member": "hydroxylated α-Al₂O₃(0001), with 15.3 bridging OH per nm²", "note": "1s of O in AlMe2(OiPr), bonded to C and Al; counted from free AlMe2(OiPr)'s O bonded to C and Al; its sort is unchecked against measurements", "r²SCAN": -1.54, "HSE06": -1.57, "PBEsol": -1.51}, {"member": "α-cristobalite SiO₂(101) with 4.9 single silanols per nm²", "note": "1s of O in AlMe2(OiPr), bonded to C and Al; counted from free AlMe2(OiPr)'s O bonded to C and Al; its sort is unchecked against measurements", "r²SCAN": 0.06, "HSE06": 0.07, "PBEsol": 0.06}, {"member": "hydroxylated monoclinic ZrO₂(-111), with 4.5 bridging OH per nm²", "note": "1s of O in AlMe2(OiPr), bonded to C and Al, and to Zr of the surface; counted from free AlMe2(OiPr)'s O bonded to C and Al; its sort is unchecked against measurements", "r²SCAN": -0.63, "HSE06": -0.59, "PBEsol": -0.65}, {"member": "hydroxylated monoclinic HfO₂(-111), with 2.3 terminal OH and 2.3 bridging OH per nm²", "note": "1s of O in AlMe2(OiPr), bonded to C and Al, and to Hf of the surface; counted from free AlMe2(OiPr)'s O bonded to C and Al; its sort is unchecked against measurements", "r²SCAN": -0.45, "HSE06": -0.42, "PBEsol": -0.47}], "agreement": {"margin": 0.1, "all methods": {"on_each_member's_sign": {"agree": 3, "disagree": 0, "too_close_to_tell": 1}, "on_each_pair's_order": {"agree": 6, "disagree": 0}}, "HSE06 against r²SCAN": {"on_each_member's_sign": {"agree": 3, "disagree": 0, "too_close_to_tell": 1}, "on_each_pair's_order": {"agree": 6, "disagree": 0}, "mean_difference": 0.0125, "mean_absolute_difference_as_percent_of_the_mean_size": 4.1, "mean_absolute_difference_in_changes_between_members_as_percent_of_their_mean_size": 4.6}, "PBEsol against r²SCAN": {"on_each_member's_sign": {"agree": 3, "disagree": 0, "too_close_to_tell": 1}, "on_each_pair's_order": {"agree": 6, "disagree": 0}, "mean_difference": -0.0025, "mean_absolute_difference_as_percent_of_the_mean_size": 2.6, "mean_absolute_difference_in_changes_between_members_as_percent_of_their_mean_size": 3.4}}}, {"quantity": "C 1s binding energy from the clean face's vacuum level, in eV", "methods_and_checks": ["Plane-wave PAW DFT in VASP 6.6.1, as the difference of total energies with and without a core hole, corrected on a surface for the hole's periodic images. Each functional takes the same structure, which r²SCAN+rVV10 in our DFT code relaxed, mostly from a learned potential's proposal. Each element's binding energies are tied to one measured line, so the functionals' agreement on their size shows little, and it's their changes between members that test them. The runs have a frozen core, and on our test molecules r²SCAN's 2p shifts of Al, Si, P and S were on average 6 to 7% larger than all-electron PySCF's, by up to 0.6 eV, and some metals' were off by as large a share or more. A small shift whose initial- and final-state parts nearly cancel can be off by a larger one. A member with unlike atoms of an element gives the sort that its note names. Unless the quantity names an element, that atom can be of another element from one member to the next, as the one that binds comes first. Outside metals each face has its own zero, its vacuum level, so a change of binding energy between faces includes that of their potentials, and spectra wouldn't show it as it stands. Members can differ in their site and coverage, and their own records have the known errors."], "members": [{"member": "hydroxylated α-Al₂O₃(0001), with 15.3 bridging OH per nm²", "note": "1s of C in AlMe2(OiPr), bonded to 3 H and Al; its sort is unchecked against measurements", "r²SCAN": 287.44, "HSE06": 287.44, "PBEsol": 287.54}, {"member": "α-cristobalite SiO₂(101) with 4.9 single silanols per nm²", "note": "1s of C in AlMe2(OiPr), bonded to 3 H and Al; its sort is unchecked against measurements", "r²SCAN": 288.58, "HSE06": 288.6, "PBEsol": 288.64}, {"member": "hydroxylated monoclinic ZrO₂(-111), with 4.5 bridging OH per nm²", "note": "1s of C in AlMe2(OiPr), bonded to 3 H and Al; the mean of 1 at 287.91 and 1 at 288.06 in r²SCAN; its sort is unchecked against measurements", "r²SCAN": 287.99, "HSE06": 288.03, "PBEsol": 288.07}, {"member": "hydroxylated monoclinic HfO₂(-111), with 2.3 terminal OH and 2.3 bridging OH per nm²", "note": "1s of C in AlMe2(OiPr), bonded to 3 H and Al, and to Hf of the surface; its sort is unchecked against measurements", "r²SCAN": 288.12, "HSE06": 288.16, "PBEsol": 288.2}], "agreement": {"margin": 0.1, "all methods": {"on_each_member's_sign": {"agree": 4, "disagree": 0}, "on_each_pair's_order": {"agree": 6, "disagree": 0}}, "HSE06 against r²SCAN": {"on_each_member's_sign": {"agree": 4, "disagree": 0}, "on_each_pair's_order": {"agree": 6, "disagree": 0}, "mean_difference": 0.025, "mean_absolute_difference_as_percent_of_the_mean_size": 0.0, "mean_absolute_difference_in_changes_between_members_as_percent_of_their_mean_size": 3.9}, "PBEsol against r²SCAN": {"on_each_member's_sign": {"agree": 4, "disagree": 0}, "on_each_pair's_order": {"agree": 6, "disagree": 0}, "mean_difference": 0.08, "mean_absolute_difference_as_percent_of_the_mean_size": 0.0, "mean_absolute_difference_in_changes_between_members_as_percent_of_their_mean_size": 3.4}}}, {"quantity": "shift from free AlMe2(OiPr)'s C bonded to 3 H and Al, in eV", "methods_and_checks": ["Plane-wave PAW DFT in VASP 6.6.1, as the difference of total energies with and without a core hole, corrected on a surface for the hole's periodic images. Each functional takes the same structure, which r²SCAN+rVV10 in our DFT code relaxed, mostly from a learned potential's proposal. Each element's binding energies are tied to one measured line, so the functionals' agreement on their size shows little, and it's their changes between members that test them. The runs have a frozen core, and on our test molecules r²SCAN's 2p shifts of Al, Si, P and S were on average 6 to 7% larger than all-electron PySCF's, by up to 0.6 eV, and some metals' were off by as large a share or more. A small shift whose initial- and final-state parts nearly cancel can be off by a larger one. A member with unlike atoms of an element gives the sort that its note names. Unless the quantity names an element, that atom can be of another element from one member to the next, as the one that binds comes first. Outside metals each face has its own zero, its vacuum level, so a change of binding energy between faces includes that of their potentials, and spectra wouldn't show it as it stands. Members can differ in their site and coverage, and their own records have the known errors."], "members": [{"member": "hydroxylated α-Al₂O₃(0001), with 15.3 bridging OH per nm²", "note": "1s of C in AlMe2(OiPr), bonded to 3 H and Al; counted from free AlMe2(OiPr)'s C bonded to 3 H and Al; its sort is unchecked against measurements", "r²SCAN": -2.14, "HSE06": -2.18, "PBEsol": -2.14}, {"member": "α-cristobalite SiO₂(101) with 4.9 single silanols per nm²", "note": "1s of C in AlMe2(OiPr), bonded to 3 H and Al; counted from free AlMe2(OiPr)'s C bonded to 3 H and Al; its sort is unchecked against measurements", "r²SCAN": -1.0, "HSE06": -1.01, "PBEsol": -1.03}, {"member": "hydroxylated monoclinic ZrO₂(-111), with 4.5 bridging OH per nm²", "note": "1s of C in AlMe2(OiPr), bonded to 3 H and Al; the mean of 1 at -1.71 and 1 at -1.48 in r²SCAN; counted from free AlMe2(OiPr)'s C bonded to 3 H and Al (the one at 289.62 eV in r²SCAN, 1.95 Å from its heavy neighbour) and free AlMe2(OiPr)'s C bonded to 3 H and Al; its sort is unchecked against measurements", "r²SCAN": -1.59, "HSE06": -1.59, "PBEsol": -1.61}, {"member": "hydroxylated monoclinic HfO₂(-111), with 2.3 terminal OH and 2.3 bridging OH per nm²", "note": "1s of C in AlMe2(OiPr), bonded to 3 H and Al, and to Hf of the surface; counted from free AlMe2(OiPr)'s C bonded to 3 H and Al (the one at 289.62 eV in r²SCAN, 1.95 Å from its heavy neighbour); its sort is unchecked against measurements", "r²SCAN": -1.5, "HSE06": -1.5, "PBEsol": -1.52}], "agreement": {"margin": 0.1, "all methods": {"on_each_member's_sign": {"agree": 4, "disagree": 0}, "on_each_pair's_order": {"agree": 5, "disagree": 0, "too_close_to_tell": 1}}, "HSE06 against r²SCAN": {"on_each_member's_sign": {"agree": 4, "disagree": 0}, "on_each_pair's_order": {"agree": 5, "disagree": 0, "too_close_to_tell": 1}, "mean_difference": -0.0125, "mean_absolute_difference_as_percent_of_the_mean_size": 0.8, "mean_absolute_difference_in_changes_between_members_as_percent_of_their_mean_size": 3.7}, "PBEsol against r²SCAN": {"on_each_member's_sign": {"agree": 4, "disagree": 0}, "on_each_pair's_order": {"agree": 5, "disagree": 0, "too_close_to_tell": 1}, "mean_difference": -0.0175, "mean_absolute_difference_as_percent_of_the_mean_size": 1.1, "mean_absolute_difference_in_changes_between_members_as_percent_of_their_mean_size": 2.6}}}, {"quantity": "shift from free AlMe2(OiPr)'s C bonded to H, O and 2 C, in eV", "methods_and_checks": ["Plane-wave PAW DFT in VASP 6.6.1, as the difference of total energies with and without a core hole, corrected on a surface for the hole's periodic images. Each functional takes the same structure, which r²SCAN+rVV10 in our DFT code relaxed, mostly from a learned potential's proposal. Each element's binding energies are tied to one measured line, so the functionals' agreement on their size shows little, and it's their changes between members that test them. The runs have a frozen core, and on our test molecules r²SCAN's 2p shifts of Al, Si, P and S were on average 6 to 7% larger than all-electron PySCF's, by up to 0.6 eV, and some metals' were off by as large a share or more. A small shift whose initial- and final-state parts nearly cancel can be off by a larger one. A member with unlike atoms of an element gives the sort that its note names. Unless the quantity names an element, that atom can be of another element from one member to the next, as the one that binds comes first. Outside metals each face has its own zero, its vacuum level, so a change of binding energy between faces includes that of their potentials, and spectra wouldn't show it as it stands. Members can differ in their site and coverage, and their own records have the known errors."], "members": [{"member": "hydroxylated α-Al₂O₃(0001), with 15.3 bridging OH per nm²", "note": "1s of C in AlMe2(OiPr), bonded to H, O and 2 C; counted from free AlMe2(OiPr)'s C bonded to H, O and 2 C; its sort is unchecked against measurements", "r²SCAN": -1.37, "HSE06": -1.4, "PBEsol": -1.37}, {"member": "α-cristobalite SiO₂(101) with 4.9 single silanols per nm²", "note": "1s of C in AlMe2(OiPr), bonded to H, O and 2 C; counted from free AlMe2(OiPr)'s C bonded to H, O and 2 C; its sort is unchecked against measurements", "r²SCAN": -0.11, "HSE06": -0.1, "PBEsol": -0.13}, {"member": "hydroxylated monoclinic ZrO₂(-111), with 4.5 bridging OH per nm²", "note": "1s of C in AlMe2(OiPr), bonded to H, O and 2 C; counted from free AlMe2(OiPr)'s C bonded to H, O and 2 C; its sort is unchecked against measurements", "r²SCAN": -0.92, "HSE06": -0.9, "PBEsol": -0.96}, {"member": "hydroxylated monoclinic HfO₂(-111), with 2.3 terminal OH and 2.3 bridging OH per nm²", "note": "1s of C in AlMe2(OiPr), bonded to H, O and 2 C; counted from free AlMe2(OiPr)'s C bonded to H, O and 2 C; its sort is unchecked against measurements", "r²SCAN": -0.85, "HSE06": -0.83, "PBEsol": -0.88}], "agreement": {"margin": 0.1, "all methods": {"on_each_member's_sign": {"agree": 3, "disagree": 0, "too_close_to_tell": 1}, "on_each_pair's_order": {"agree": 5, "disagree": 0, "too_close_to_tell": 1}}, "HSE06 against r²SCAN": {"on_each_member's_sign": {"agree": 3, "disagree": 0, "too_close_to_tell": 1}, "on_each_pair's_order": {"agree": 5, "disagree": 0, "too_close_to_tell": 1}, "mean_difference": 0.005, "mean_absolute_difference_as_percent_of_the_mean_size": 2.5, "mean_absolute_difference_in_changes_between_members_as_percent_of_their_mean_size": 4.2}, "PBEsol against r²SCAN": {"on_each_member's_sign": {"agree": 4, "disagree": 0}, "on_each_pair's_order": {"agree": 5, "disagree": 0, "too_close_to_tell": 1}, "mean_difference": -0.0225, "mean_absolute_difference_as_percent_of_the_mean_size": 2.8, "mean_absolute_difference_in_changes_between_members_as_percent_of_their_mean_size": 3.4}}}, {"quantity": "shift from free AlMe2(OiPr)'s C bonded to 3 H and C, in eV", "methods_and_checks": ["Plane-wave PAW DFT in VASP 6.6.1, as the difference of total energies with and without a core hole, corrected on a surface for the hole's periodic images. Each functional takes the same structure, which r²SCAN+rVV10 in our DFT code relaxed, mostly from a learned potential's proposal. Each element's binding energies are tied to one measured line, so the functionals' agreement on their size shows little, and it's their changes between members that test them. The runs have a frozen core, and on our test molecules r²SCAN's 2p shifts of Al, Si, P and S were on average 6 to 7% larger than all-electron PySCF's, by up to 0.6 eV, and some metals' were off by as large a share or more. A small shift whose initial- and final-state parts nearly cancel can be off by a larger one. A member with unlike atoms of an element gives the sort that its note names. Unless the quantity names an element, that atom can be of another element from one member to the next, as the one that binds comes first. Outside metals each face has its own zero, its vacuum level, so a change of binding energy between faces includes that of their potentials, and spectra wouldn't show it as it stands. Members can differ in their site and coverage, and their own records have the known errors."], "members": [{"member": "hydroxylated α-Al₂O₃(0001), with 15.3 bridging OH per nm²", "note": "1s of C in AlMe2(OiPr), bonded to 3 H and C; counted from free AlMe2(OiPr)'s C bonded to 3 H and C; its sort is unchecked against measurements", "r²SCAN": -1.36, "HSE06": -1.38, "PBEsol": -1.37}, {"member": "α-cristobalite SiO₂(101) with 4.9 single silanols per nm²", "note": "1s of C in AlMe2(OiPr), bonded to 3 H and C; counted from free AlMe2(OiPr)'s C bonded to 3 H and C; its sort is unchecked against measurements", "r²SCAN": -0.25, "HSE06": -0.24, "PBEsol": -0.28}, {"member": "hydroxylated monoclinic ZrO₂(-111), with 4.5 bridging OH per nm²", "note": "1s of C in AlMe2(OiPr), bonded to 3 H and C; counted from free AlMe2(OiPr)'s C bonded to 3 H and C; its sort is unchecked against measurements", "r²SCAN": -1.01, "HSE06": -1.0, "PBEsol": -1.05}, {"member": "hydroxylated monoclinic HfO₂(-111), with 2.3 terminal OH and 2.3 bridging OH per nm²", "note": "1s of C in AlMe2(OiPr), bonded to 3 H and C; counted from free AlMe2(OiPr)'s C bonded to 3 H and C; its sort is unchecked against measurements", "r²SCAN": -0.93, "HSE06": -0.92, "PBEsol": -0.97}], "agreement": {"margin": 0.1, "all methods": {"on_each_member's_sign": {"agree": 4, "disagree": 0}, "on_each_pair's_order": {"agree": 5, "disagree": 0, "too_close_to_tell": 1}}, "HSE06 against r²SCAN": {"on_each_member's_sign": {"agree": 4, "disagree": 0}, "on_each_pair's_order": {"agree": 5, "disagree": 0, "too_close_to_tell": 1}, "mean_difference": 0.0025, "mean_absolute_difference_as_percent_of_the_mean_size": 1.4, "mean_absolute_difference_in_changes_between_members_as_percent_of_their_mean_size": 2.6}, "PBEsol against r²SCAN": {"on_each_member's_sign": {"agree": 4, "disagree": 0}, "on_each_pair's_order": {"agree": 5, "disagree": 0, "too_close_to_tell": 1}, "mean_difference": -0.03, "mean_absolute_difference_as_percent_of_the_mean_size": 3.4, "mean_absolute_difference_in_changes_between_members_as_percent_of_their_mean_size": 2.9}}}, {"quantity": "shift from the substrate's own line, of a surface atom that the species has changed, in eV", "methods_and_checks": ["Plane-wave PAW DFT in VASP 6.6.1, as the difference of total energies with and without a core hole, corrected on a surface for the hole's periodic images. Each functional takes the same structure, which r²SCAN+rVV10 in our DFT code relaxed, mostly from a learned potential's proposal. Each element's binding energies are tied to one measured line, so the functionals' agreement on their size shows little, and it's their changes between members that test them. The runs have a frozen core, and on our test molecules r²SCAN's 2p shifts of Al, Si, P and S were on average 6 to 7% larger than all-electron PySCF's, by up to 0.6 eV, and some metals' were off by as large a share or more. A small shift whose initial- and final-state parts nearly cancel can be off by a larger one. A member with unlike atoms of an element gives the sort that its note names. Unless the quantity names an element, that atom can be of another element from one member to the next, as the one that binds comes first. Outside metals each face has its own zero, its vacuum level, so a change of binding energy between faces includes that of their potentials, and spectra wouldn't show it as it stands. Members can differ in their site and coverage, and their own records have the known errors."], "members": [{"member": "hydroxylated α-Al₂O₃(0001), with 15.3 bridging OH per nm²", "note": "1s of surface O bonded to H and 2 Al, and to Al of the species; its sort is unchecked against measurements", "r²SCAN": 2.22, "HSE06": 2.22, "PBEsol": 2.07}, {"member": "α-cristobalite SiO₂(101) with 4.9 single silanols per nm²", "note": "1s of surface O bonded to H and Si, and to Al of the species; its sort is unchecked against measurements", "r²SCAN": 1.96, "HSE06": 1.96, "PBEsol": 1.87}, {"member": "hydroxylated monoclinic ZrO₂(-111), with 4.5 bridging OH per nm²", "note": "3d5/2 of surface Zr bonded to 6 O, and to O of the species; its sort is unchecked against measurements", "r²SCAN": 0.2, "HSE06": 0.23, "PBEsol": 0.17}, {"member": "hydroxylated monoclinic HfO₂(-111), with 2.3 terminal OH and 2.3 bridging OH per nm²", "note": "4f7/2 of surface Hf bonded to 6 O, and to O of the species; its sort is unchecked against measurements", "r²SCAN": 0.14, "HSE06": 0.16, "PBEsol": 0.13}], "agreement": {"margin": 0.1, "all methods": {"on_each_member's_sign": {"agree": 4, "disagree": 0}, "on_each_pair's_order": {"agree": 5, "disagree": 0, "too_close_to_tell": 1}}, "HSE06 against r²SCAN": {"on_each_member's_sign": {"agree": 4, "disagree": 0}, "on_each_pair's_order": {"agree": 5, "disagree": 0, "too_close_to_tell": 1}, "mean_difference": 0.0125, "mean_absolute_difference_as_percent_of_the_mean_size": 1.1, "mean_absolute_difference_in_changes_between_members_as_percent_of_their_mean_size": 1.4}, "PBEsol against r²SCAN": {"on_each_member's_sign": {"agree": 4, "disagree": 0}, "on_each_pair's_order": {"agree": 5, "disagree": 0, "too_close_to_tell": 1}, "mean_difference": -0.07, "mean_absolute_difference_as_percent_of_the_mean_size": 6.2, "mean_absolute_difference_in_changes_between_members_as_percent_of_their_mean_size": 6.0}}}]}